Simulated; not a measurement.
{"material": "amorphous Si₁O₁.₄₅N₀.₃₆ on monolayer MoS₂", "family": "amorphous insulators on monolayer channels", "design": {"channel": "MoS2", "host": "Si", "guest": "Si", "share": 0.3, "nitrogen": 0.2}, "what": "one periodic stack of amorphous Si₁O₁.₄₅N₀.₃₆ and monolayer MoS₂, with two interfaces", "formula": "Mo12H8N18O71S24Si47", "method": "A stack is periodic, with one perfect trigonal prismatic sheet of 12 formula units between the two faces of a film of the insulator. The film was melted and quenched alone by the learned potential PET-MAD, with every mass set to 25 u, and four hydrogens on each face, which extra anions balance (two H₂O in an oxide). Restraints kept it within 21 Å, the anions apart, and each hydrogen on an anion near its face. That potential, with D3's dispersion, laid the sheet on the film and set the stack's height. Then r²SCAN+rVV10 relaxed its atoms for up to about eight steps at Γ, and r²SCAN at one other k-point lined up the sheet and the film's middle by the potentials at their atoms. The insulator's edges are medians over 6 cells of the glass alone, which PET-MAD quenched and r²SCAN relaxed. They are from PBE0 with 1/ε∞ of exact exchange, in one snapshot of PET-MAD's zero-point and 300 K vibrations. The sheet is cut from the 2H crystal, as r²SCAN+rVV10 relaxes that. Its edges are the free sheet's in HSE06, each moved as spin–orbit coupling moves r²SCAN's. The code is our DFT code, but for the crystal, the spin–orbit shifts and the glass's ε∞, which are VASP's.", "check_against_measurements": {"summary": "This method failed its check, against 20 barriers for holes by photoemission on MoS₂ and WS₂ of one or more layers. A change of insulator was 1.31 eV off (root mean square), where 0.5 was allowed and predicting no change gives 1.28. The values were 1.0 eV off, and the worst, one each of TiO₂ and ZnO, 2.5 eV. Three changes of channel on silica were 0.95 eV off, against 0.57. Six conduction edges by internal photoemission were from 0.4 eV too low to 1.4 eV too high. These figures are from before hydrogen was tethered to the anions in the melt. The channel's gap, which the barrier for electrons subtracts, is unchecked, as are the density, the permittivity and the bonds.", "properties": {}}, "caveats": ["The barriers rest on the dipoles of the film's faces, which the potential and the assumed amount of hydrogen set, and the standard errors leave that out. The potential feels no long-range field, and nothing keeps a film unpolarised. So a stack's barriers are for the film's middle, between faces whose own can differ by 2 eV. An insulator that is grown on a sheet may meet it quite differently, and its screening of the sheet's gap isn't included.", "A stack has a gap if r²SCAN gives it over 0.3 eV at its one k-point. The others are averaged in, and the mean is unsound if they are the majority.", "By our own rule, a cell is partly crystallised if its cations' strongest Bragg peak is over half a perfect crystal's. Glassy ones have 0.15 to 0.4 of it, and some lie between.", "The hybrid's gaps of these glasses can miss those of real films by about 2 eV either way. Silica's is 9.9 eV against a measured 8.9 (Afanas'ev and Stesmans, 2000).", "The quick quench leaves defects in some films, such as molecules of water, or silicon with under four anions."], "against_photoemission": "This very pair wasn't compared. In the check's SiO₂ on monolayer MoS₂, the insulator's conduction edge over the channel's valence edge is 1.41 eV above one group's measured value. In the check's SiO₂ on multilayer MoS₂, the insulator's conduction edge over the channel's valence edge is 0.97 eV above one group's measured value. Nitrogen moves the valence edge, and this design may miss by another amount.", "this_stack": {"electron_barrier_ev": 2.757, "hole_barrier_ev": 2.553, "r2scan_gap_at_one_k_point_ev": 1.644}, "mean_of_all_stacks": {"electron_barrier_ev": 2.884, "hole_barrier_ev": 2.424, "percent_with_a_gap": 75.0}, "partly_crystallised": false, "strongest_bragg_peak_of_the_cations": 0.208, "closest_pair_across_without_hydrogen": {"atoms": "S–O", "angstrom": 3.08}, "hydrogens_on_no_anion": 0, "quench_ps": 14.1, "structure_from_learned_potential": {"lattice_angstrom": [[11.0, 0.0, 0.0], [-5.5, 9.526, 0.0], [0.0, 0.0, 28.534]], "sites_fractional": [["Mo", 0.147, 0.6764, 0.0512], ["S", 0.8157, 0.3427, 0.996], ["S", 0.8121, 0.3413, 0.1051], ["Mo", 0.3136, 0.0089, 0.0496], ["S", 0.9813, 0.6755, 0.9962], ["S", 0.9796, 0.6758, 0.1051], ["Mo", 0.1474, 0.1758, 0.0503], ["S", 0.8149, 0.8422, 0.9956], ["S", 0.8147, 0.8426, 0.1048], ["Mo", 0.3152, 0.5087, 0.0509], ["S", 0.9813, 0.1765, 0.9961], ["S", 0.9806, 0.1741, 0.1052], ["Mo", 0.4819, 0.842, 0.0504], ["S", 0.1448, 0.5078, 0.9984], ["S", 0.1475, 0.5089, 0.1055], ["Mo", 0.4809, 0.3433, 0.0493], ["S", 0.1466, 0.009, 0.9955], ["S", 0.1478, 0.0093, 0.1045], ["Mo", 0.6487, 0.6758, 0.0503], ["S", 0.3133, 0.3426, 0.9957], ["S", 0.3151, 0.3417, 0.1047], ["Mo", 0.8153, 0.0086, 0.0501], ["S", 0.4818, 0.6752, 0.9962], ["S", 0.4826, 0.6764, 0.1051], ["Mo", 0.648, 0.1756, 0.0498], ["S", 0.3139, 0.8405, 0.996], ["S", 0.3158, 0.8445, 0.1048], ["Mo", 0.814, 0.5084, 0.0503], ["S", 0.4809, 0.1758, 0.9951], ["S", 0.4801, 0.1774, 0.103], ["Mo", 0.9806, 0.8422, 0.0503], ["S", 0.649, 0.5101, 0.9955], ["S", 0.6471, 0.5083, 0.1044], ["Mo", 0.9789, 0.34, 0.0514], ["S", 0.6484, 0.0082, 0.9955], ["S", 0.649, 0.0094, 0.1043], ["O", 0.0707, 0.5251, 0.5581], ["O", 0.4639, 0.843, 0.3277], ["Si", 0.5145, 0.0601, 0.5596], ["Si", 0.3104, 0.6916, 0.7762], ["O", 0.8703, 0.6429, 0.7572], ["O", 0.6176, 0.8492, 0.6326], ["O", 0.6388, 0.602, 0.4186], ["N", 0.1078, 0.9663, 0.6314], ["O", 0.264, 0.3386, 0.7385], ["Si", 0.8628, 0.1085, 0.2659], ["N", 0.3096, 0.0934, 0.7441], ["O", 0.3114, 0.8525, 0.435], ["N", 0.0285, 0.1725, 0.2448], ["O", 0.6897, 0.7755, 0.8633], ["Si", 0.5761, 0.2239, 0.3884], ["O", 0.4674, 0.2817, 0.8107], ["O", 0.4612, 0.7056, 0.7634], ["Si", 0.0821, 0.8099, 0.6487], ["O", 0.4275, 0.0045, 0.682], ["O", 0.608, 0.2714, 0.6568], ["O", 0.8393, 0.9851, 0.3026], ["N", 0.9244, 0.4741, 0.7061], ["O", 0.0281, 0.3097, 0.6822], ["O", 0.3787, 0.6907, 0.4872], ["O", 0.6413, 0.942, 0.8102], ["Si", 0.1444, 0.7976, 0.4353], ["O", 0.8822, 0.3476, 0.61], ["O", 0.5621, 0.1185, 0.1909], ["O", 0.9194, 0.6799, 0.6495], ["Si", 0.9179, 0.0954, 0.5376], ["N", 0.1586, 0.9729, 0.5319], ["Si", 0.943, 0.9381, 0.3277], ["Si", 0.0588, 0.1854, 0.8215], ["O", 0.8496, 0.2379, 0.2889], ["O", 0.511, 0.327, 0.3925], ["N", 0.3581, 0.6428, 0.3955], ["N", 0.8308, 0.434, 0.5143], ["O", 0.2949, 0.3372, 0.2807], ["Si", 0.5275, 0.4398, 0.4326], ["O", 0.1228, 0.4305, 0.4369], ["O", 0.1859, 0.5913, 0.7409], ["Si", 0.9146, 0.6, 0.4851], ["O", 0.2928, 0.5321, 0.9095], ["Si", 0.0249, 0.9091, 0.4967], ["O", 0.0838, 0.6744, 0.4759], ["Si", 0.2814, 0.5017, 0.8542], ["Si", 0.3188, 0.1341, 0.8043], ["Si", 0.6288, 0.3576, 0.8298], ["O", 0.8773, 0.0108, 0.6644], ["O", 0.2204, 0.0743, 0.2513], ["O", 0.6561, 0.2376, 0.4378], ["Si", 0.3986, 0.7699, 0.4376], ["O", 0.5677, 0.7318, 0.5498], ["Si", 0.5743, 0.0174, 0.2297], ["O", 0.1139, 0.5615, 0.6492], ["Si", 0.432, 0.9723, 0.3228], ["Si", 0.5047, 0.1105, 0.6391], ["Si", 0.922, 0.5814, 0.3794], ["Si", 0.7285, 0.6459, 0.7377], ["O", 0.3253, 0.6668, 0.5813], ["O", 0.5568, 0.8664, 0.4142], ["O", 0.9018, 0.2217, 0.3772], ["Si", 0.0949, 0.253, 0.7213], ["Si", 0.1735, 0.6441, 0.5942], ["N", 0.6413, 0.2555, 0.872], ["Si", 0.7269, 0.686, 0.372], ["Si", 0.9624, 0.3971, 0.6593], ["O", 0.4658, 0.8541, 0.2165], ["N", 0.6557, 0.4723, 0.7192], ["O", 0.9912, 0.8391, 0.2956], ["Si", 0.6678, 0.3164, 0.488], ["Si", 0.7616, 0.9318, 0.8402], ["O", 0.5792, 0.3988, 0.4806], ["O", 0.6636, 0.5142, 0.8478], ["O", 0.6051, 0.706, 0.3443], ["Si", 0.1581, 0.9635, 0.2959], ["O", 0.1795, 0.141, 0.8165], ["Si", 0.275, 0.4728, 0.4103], ["O", 0.8508, 0.5426, 0.4323], ["O", 0.4052, 0.308, 0.6713], ["O", 0.0729, 0.7245, 0.3852], ["O", 0.6544, 0.9401, 0.7195], ["O", 0.6459, 0.5251, 0.6287], ["Si", 0.9664, 0.9862, 0.6219], ["O", 0.5317, 0.0601, 0.2794], ["Si", 0.6906, 0.8479, 0.5822], ["O", 0.7337, 0.0431, 0.2288], ["Si", 0.0413, 0.3753, 0.3864], ["O", 0.0903, 0.9078, 0.4443], ["O", 0.2673, 0.9135, 0.3109], ["Si", 0.7759, 0.6849, 0.6391], ["O", 0.9513, 0.0119, 0.497], ["Si", 0.3148, 0.9443, 0.7247], ["O", 0.6654, 0.6821, 0.7827], ["N", 0.3826, 0.8729, 0.7639], ["Si", 0.5072, 0.7636, 0.3665], ["O", 0.6106, 0.0821, 0.6067], ["N", 0.1132, 0.0764, 0.3272], ["Si", 0.9217, 0.3812, 0.5519], ["Si", 0.8392, 0.2937, 0.3396], ["O", 0.0052, 0.2051, 0.7688], ["O", 0.1854, 0.3861, 0.3627], ["Si", 0.5764, 0.3972, 0.6679], ["O", 0.858, 0.8474, 0.3738], ["Si", 0.5462, 0.8779, 0.7627], ["N", 0.3905, 0.0756, 0.5929], ["O", 0.9309, 0.2495, 0.5292], ["N", 0.824, 0.8198, 0.5996], ["O", 0.3717, 0.4224, 0.4368], ["N", 0.1539, 0.7985, 0.7021], ["Si", 0.2134, 0.9638, 0.5828], ["Si", 0.433, 0.7493, 0.539], ["Si", 0.719, 0.8879, 0.6783], ["O", 0.4644, 0.9096, 0.536], ["O", 0.6896, 0.2801, 0.3466], ["O", 0.5959, 0.187, 0.5239], ["Si", 0.2893, 0.2177, 0.711], ["N", 0.1718, 0.7916, 0.6031], ["N", 0.7351, 0.7432, 0.6912], ["O", 0.7551, 0.9929, 0.5531], ["O", 0.3185, 0.0173, 0.8388], ["O", 0.8986, 0.7336, 0.5026], ["Si", 0.8015, 0.4745, 0.7433], ["Si", 0.1662, 0.1782, 0.2759], ["O", 0.8001, 0.5983, 0.351], ["O", 0.4401, 0.5369, 0.8405], ["O", 0.7455, 0.3747, 0.7896], ["O", 0.1493, 0.3459, 0.8436], ["Si", 0.0936, 0.6225, 0.705], ["N", 0.9629, 0.4603, 0.358], ["N", 0.9155, 0.0595, 0.8487], ["O", 0.2589, 0.6209, 0.8269], ["O", 0.1255, 0.1405, 0.6932], ["O", 0.0097, 0.1118, 0.5846], ["Si", 0.6083, 0.6219, 0.8351], ["O", 0.4648, 0.0676, 0.3699], ["H", 0.4896, 0.1405, 0.1977], ["H", 0.4708, 0.7843, 0.2353], ["H", 0.2775, 0.3824, 0.3071], ["H", 0.0589, 0.2465, 0.2195], ["H", 0.2085, 0.497, 0.9281], ["H", 0.7329, 0.2558, 0.8751], ["H", 0.4099, 0.0329, 0.8475], ["H", 0.6, 0.2506, 0.9041]]}, "structure_after_r2scan": {"lattice_angstrom": [[11.0, 0.0, 0.0], [-5.5, 9.526, 0.0], [0.0, 0.0, 28.534]], "sites_fractional": [["Mo", 0.127, 0.6905, 0.053], ["S", 0.7941, 0.3565, 0.9981], ["S", 0.7931, 0.3563, 0.1076], ["Mo", 0.2934, 0.0229, 0.0527], ["S", 0.9606, 0.6901, 0.9981], ["S", 0.9602, 0.6899, 0.1077], ["Mo", 0.1271, 0.1897, 0.0531], ["S", 0.7936, 0.8561, 0.9981], ["S", 0.7941, 0.857, 0.1077], ["Mo", 0.2943, 0.5231, 0.0533], ["S", 0.9609, 0.19, 0.9982], ["S", 0.9599, 0.1891, 0.1078], ["Mo", 0.4603, 0.8565, 0.053], ["S", 0.1261, 0.5227, 0.9992], ["S", 0.1267, 0.5231, 0.1078], ["Mo", 0.4604, 0.3564, 0.0528], ["S", 0.1268, 0.0233, 0.9981], ["S", 0.1272, 0.0228, 0.1077], ["Mo", 0.6274, 0.6901, 0.0531], ["S", 0.2937, 0.3562, 0.9985], ["S", 0.294, 0.3561, 0.1079], ["Mo", 0.794, 0.023, 0.0526], ["S", 0.4611, 0.6901, 0.9987], ["S", 0.4609, 0.6904, 0.108], ["Mo", 0.6272, 0.1899, 0.0526], ["S", 0.2937, 0.8562, 0.9981], ["S", 0.2936, 0.8569, 0.1077], ["Mo", 0.794, 0.5232, 0.0528], ["S", 0.4602, 0.1898, 0.9979], ["S", 0.4601, 0.1896, 0.1072], ["Mo", 0.9604, 0.8566, 0.0529], ["S", 0.6272, 0.5235, 0.9981], ["S", 0.6273, 0.5229, 0.1076], ["Mo", 0.9596, 0.3556, 0.0532], ["S", 0.6269, 0.0227, 0.9979], ["S", 0.6279, 0.0236, 0.107], ["O", 0.0753, 0.5198, 0.5579], ["O", 0.4768, 0.8457, 0.327], ["Si", 0.5193, 0.0547, 0.5593], ["Si", 0.3136, 0.6857, 0.7758], ["O", 0.8717, 0.6367, 0.7567], ["O", 0.6207, 0.8431, 0.6317], ["O", 0.6459, 0.5982, 0.4186], ["N", 0.1107, 0.9602, 0.631], ["O", 0.2709, 0.3366, 0.7369], ["Si", 0.8667, 0.1013, 0.2666], ["N", 0.3154, 0.0896, 0.7433], ["O", 0.3175, 0.8484, 0.4344], ["N", 0.0331, 0.1691, 0.2458], ["O", 0.6963, 0.77, 0.8624], ["Si", 0.5806, 0.2199, 0.3882], ["O", 0.4705, 0.2681, 0.8125], ["O", 0.4631, 0.6987, 0.762], ["Si", 0.0852, 0.8043, 0.6486], ["O", 0.4317, 0.9969, 0.6816], ["O", 0.6123, 0.2636, 0.657], ["O", 0.8453, 0.9791, 0.3035], ["N", 0.9277, 0.4685, 0.7057], ["O", 0.033, 0.3045, 0.6812], ["O", 0.3831, 0.6858, 0.4861], ["O", 0.6449, 0.9335, 0.8095], ["Si", 0.1504, 0.7929, 0.4349], ["O", 0.8866, 0.3424, 0.6095], ["O", 0.6181, 0.1762, 0.1974], ["O", 0.9226, 0.6741, 0.6494], ["Si", 0.922, 0.0901, 0.5369], ["N", 0.1625, 0.9669, 0.5315], ["Si", 0.9502, 0.9336, 0.3286], ["Si", 0.0642, 0.1837, 0.8212], ["O", 0.8518, 0.2299, 0.2894], ["O", 0.5165, 0.3239, 0.3922], ["N", 0.3659, 0.6409, 0.3938], ["N", 0.8358, 0.4298, 0.5136], ["O", 0.3031, 0.3306, 0.2789], ["Si", 0.5327, 0.4361, 0.4324], ["O", 0.1305, 0.4307, 0.4355], ["O", 0.1891, 0.5854, 0.7406], ["Si", 0.92, 0.5955, 0.4841], ["O", 0.2897, 0.5316, 0.9103], ["Si", 0.03, 0.9044, 0.4959], ["O", 0.0896, 0.67, 0.4757], ["Si", 0.2843, 0.4991, 0.8553], ["Si", 0.3201, 0.1252, 0.8036], ["Si", 0.6332, 0.349, 0.8303], ["O", 0.8798, 0.0038, 0.664], ["O", 0.2236, 0.0678, 0.2511], ["O", 0.6595, 0.232, 0.4379], ["Si", 0.4052, 0.7662, 0.4366], ["O", 0.5714, 0.7261, 0.5489], ["Si", 0.5906, 0.0414, 0.2286], ["O", 0.1178, 0.5567, 0.6489], ["Si", 0.4389, 0.9706, 0.3221], ["Si", 0.5084, 0.1033, 0.6386], ["Si", 0.9284, 0.5775, 0.3784], ["Si", 0.7291, 0.6379, 0.7371], ["O", 0.3297, 0.662, 0.5806], ["O", 0.5643, 0.8635, 0.414], ["O", 0.9082, 0.2189, 0.3775], ["Si", 0.1011, 0.2502, 0.7209], ["Si", 0.1782, 0.6396, 0.5938], ["N", 0.6511, 0.2512, 0.8722], ["Si", 0.7338, 0.6822, 0.3721], ["Si", 0.9667, 0.392, 0.6589], ["O", 0.4696, 0.8948, 0.206], ["N", 0.6579, 0.4646, 0.7187], ["O", 0.9971, 0.8335, 0.2965], ["Si", 0.6722, 0.3118, 0.4878], ["Si", 0.7669, 0.9268, 0.8397], ["O", 0.5835, 0.3941, 0.4805], ["O", 0.6658, 0.5063, 0.8469], ["O", 0.6138, 0.7039, 0.3441], ["Si", 0.1638, 0.9583, 0.2958], ["O", 0.1865, 0.1417, 0.8158], ["Si", 0.282, 0.4708, 0.4088], ["O", 0.8573, 0.5375, 0.4314], ["O", 0.408, 0.2999, 0.6697], ["O", 0.0796, 0.7198, 0.3848], ["O", 0.6571, 0.9337, 0.7189], ["O", 0.6491, 0.5174, 0.6281], ["Si", 0.9692, 0.9799, 0.6214], ["O", 0.5362, 0.064, 0.2792], ["Si", 0.6941, 0.8418, 0.5814], ["O", 0.7355, 0.034, 0.2302], ["Si", 0.0483, 0.373, 0.3853], ["O", 0.097, 0.9038, 0.4437], ["O", 0.2732, 0.9083, 0.3106], ["Si", 0.7784, 0.6776, 0.6386], ["O", 0.957, 0.0077, 0.4963], ["Si", 0.3184, 0.9391, 0.7241], ["O", 0.6639, 0.6717, 0.782], ["N", 0.386, 0.8681, 0.7644], ["Si", 0.5161, 0.7629, 0.3656], ["O", 0.6152, 0.0759, 0.6064], ["N", 0.12, 0.0719, 0.3273], ["Si", 0.9259, 0.3765, 0.5513], ["Si", 0.844, 0.2891, 0.3397], ["O", 0.0121, 0.205, 0.7685], ["O", 0.1917, 0.3825, 0.3614], ["Si", 0.5795, 0.3893, 0.6673], ["O", 0.8658, 0.843, 0.3749], ["Si", 0.5497, 0.8714, 0.7622], ["N", 0.3942, 0.0684, 0.5925], ["O", 0.9354, 0.2447, 0.5289], ["N", 0.8269, 0.8129, 0.5992], ["O", 0.378, 0.4209, 0.4361], ["N", 0.1572, 0.7928, 0.702], ["Si", 0.2168, 0.9585, 0.5824], ["Si", 0.437, 0.7439, 0.538], ["Si", 0.7214, 0.8809, 0.6776], ["O", 0.4695, 0.9049, 0.5352], ["O", 0.6952, 0.2766, 0.3469], ["O", 0.6024, 0.1831, 0.5242], ["Si", 0.2938, 0.2129, 0.7103], ["N", 0.175, 0.7861, 0.603], ["N", 0.736, 0.7353, 0.6905], ["O", 0.7594, 0.9871, 0.5524], ["O", 0.3053, 0.9977, 0.8359], ["O", 0.9032, 0.7292, 0.5013], ["Si", 0.8038, 0.468, 0.7431], ["Si", 0.1711, 0.1726, 0.2758], ["O", 0.8057, 0.5941, 0.3505], ["O", 0.4436, 0.5336, 0.8427], ["O", 0.7496, 0.3689, 0.7894], ["O", 0.1534, 0.3437, 0.8438], ["Si", 0.0963, 0.6167, 0.705], ["N", 0.9689, 0.4565, 0.3568], ["N", 0.9204, 0.0562, 0.8478], ["O", 0.2636, 0.6181, 0.8268], ["O", 0.1286, 0.1344, 0.6938], ["O", 0.0125, 0.1052, 0.5841], ["Si", 0.6116, 0.6152, 0.8351], ["O", 0.4692, 0.0639, 0.3697], ["H", 0.571, 0.2247, 0.2082], ["H", 0.4906, 0.8203, 0.2027], ["H", 0.2883, 0.3829, 0.3035], ["H", 0.0642, 0.2483, 0.2222], ["H", 0.2047, 0.5091, 0.9271], ["H", 0.7468, 0.2695, 0.8822], ["H", 0.3686, 0.9633, 0.8291], ["H", 0.583, 0.2135, 0.8993]]}, "definitions": "The barrier for holes is the channel's valence edge less the insulator's, and that for electrons is the insulator's conduction edge less the channel's. By our own rule, the glass's valence edge passes over one filled level for every 20 anions, which in oxides usually puts it 0.2 to 0.7 eV under the highest, and with nitrogen can put it further. Its conduction edge passes over up to as many empty levels that are spread over fewer than ten atoms.", "run_times": ["r²SCAN and HSE06 on the channel in our DFT code, 2 runs (3 to 12 atoms): 8 to 30 s each on 16 vCPUs (AMD EPYC, Intel Xeon).", "melt, quench and vibrations of the glass with PET-MAD, 6 runs (121 atoms): 1,526 to 1,768 s each on 4 vCPUs (Intel Xeon).", "r²SCAN relaxation of the glass in our DFT code, 6 runs (121 atoms): 119 to 493 s each on 16 vCPUs (AMD EPYC, Intel Xeon).", "levels of the glass in our DFT code, once with HSE06 and twice with dielectric-dependent PBE0, 6 runs (121 atoms): 172 to 542 s each on 16 vCPUs (AMD EPYC, Intel Xeon).", "melt and quench of the film with PET-MAD, 16 runs (144 atoms): 1,155 to 2,619 s each on 4 vCPUs (AMD EPYC, Intel Xeon).", "relaxation of the sheet on the film with PET-MAD and D3, 16 runs (180 atoms): 398 to 888 s each on 4 vCPUs (AMD EPYC).", "r²SCAN+rVV10 relaxation of the stack in our DFT code, 16 runs (180 atoms): 59 to 148 s each on 16 vCPUs (AMD EPYC, Intel Xeon)."]}